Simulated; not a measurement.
{"formula": "Sr2RhP", "space_group": "R3m", "property": "band gap", "method": {"name": "HSE06, without phonons or spin–orbit coupling", "program": "dft", "known_error": "In our tests HSE06 closed several narrow gaps, of up to 0.3 eV, and an optical one of 0.75 eV. A zero can also be false where the real crystal has a lower symmetry."}, "structure": {"cell": {"a": 4.15, "c": 24.259}, "sites": [["Sr", "3a", 0, 0, 0], ["Sr", "3a", 0, 0, 0.1658], ["Rh", "3a", 0, 0, 0.4161], ["P", "3a", 0, 0, 0.7498]], "relaxed_in": "r²SCAN+rVV10", "starting_structure": "a calculated one from the Alexandria database"}, "values": {"band_gap_eV": 0.0}, "ground_state": {"method": "r²SCAN+rVV10", "program": "dft", "energy_above_hull_meV_per_atom": 72, "band_gap_eV": 0.0, "magnetic_order": "none"}, "run_times": {"this_property": ["HSE06 single point with band energies (4 atoms, 196 k-points, bands at 6 k-points): 24 s on 16 vCPUs (AMD EPYC)."]}}